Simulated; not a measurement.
{"material": "amorphous SiO₂/largely crystalline HfO₂ with an oxide layer of 50% Mo and 50% Yb", "family": "dipole layers between amorphous silica and largely crystalline hafnia", "design": {"dopant": "Yb", "codopant": "Mo", "share": 50}, "added_cations_1e14_per_cm2": {"Mo": 3.63, "Yb": 3.63}, "method": "Learned potentials made this structure. NEP89 quenched the two films, and PET-MAD relaxed them, and then, with every mass set to 25 u, melted the middle of the stack at 5000 K, held it at 3200 K for 4.5 ps, cooled it to 1400 K in 9 ps and then to 100 K, and relaxed it. r²SCAN in VASP at 420 eV (PAW, Γ point, dipole correction) then relaxed it for up to 12 steps, towards 0.12 eV/Å. Atoms tagged 0 stayed where the potentials put them, and those tagged 2 moved as one body. A threshold shift is the vacuum step of a blank, which is the same stack with a layer of HfO₂, less this stack's. The learned potential is poor for open 4f shells, so it melted Lu in place of Yb, and only the DFT relaxation tells the two apart. There Yb is trivalent, with its 4f electrons held in the core, so their levels are left out of the gap. Our DFT code has no PAW file of Eu, Gd or Yb with 4f in the core, so VASP calculated these cells. The undoped ones are our DFT code's.", "check_against_measurements": "This method missed its check: for six elements, differences between mean shifts were 0.32 V off, where 0.25 was allowed and predicting no change gives 0.44. That supports a large change's direction, and not its size. The other quantities are unchecked. No measured shift was compared for Mo. No measured shift was compared for Yb.", "limits": "There is no silicon channel, gate metal or fixed charge, and the layer was put at the interface by hand. The potentials have no explicit long-range electrostatics. PET-MAD's energies favour large dipoles more than r²SCAN's do, so it probably exaggerates differences between layers. The slab's free faces can set its gap. The melt's height is fixed by an assumed volume for each oxide, which the added thickness mostly repeats.", "note": "This is one small glass. Its step scatters from glass to glass by 0.6 to 1.2 V, depending on the layer, so only the mean of many is a prediction. A state's shares are of its weight inside VASP's PAW spheres, and another division would give other shares.", "zero_of_the_shifts": "The blank only adds HfO₂ to HfO₂, which should shift nothing, yet its vacuum step lies 0.26 ± 0.05 V from that of the stack with no layer, for an unknown cause. So the zero of these shifts is unsure by about that much, and those from the blank were mostly more negative than the measured ones. This layer's mean shift is negative from the blank and positive from the stack with no layer, so the calculation doesn't show which way it moves a threshold.", "threshold_shift_of_all_cells_V": {"mean": -0.118, "standard_error": 0.078, "cells": 128, "mean_from_the_stack_with_no_layer": 0.147}, "r2SCAN": {"vacuum_step_hafnia_less_silica_eV": -1.032, "slab_gap_eV": 2.213, "highest_filled_state_shares": {"O": 0.95, "Si": 0.0, "Hf": 0.05, "Yb": 0.0, "Mo": 0.0}, "lowest_empty_state_shares": {"O": 0.22, "Si": 0.0, "Hf": 0.04, "Yb": 0.04, "Mo": 0.7}, "threshold_shift_V": -0.628, "largest_force_left_eV_per_angstrom": 0.141, "dopants": {"Mo": {"effective_coordination_number": 4.31, "oxygen_bond_angstrom": 1.811, "share_of_its_oxygens_on_Si": 0.06, "share_of_its_oxygens_on_Hf": 0.56}, "Yb": {"effective_coordination_number": 5.51, "oxygen_bond_angstrom": 2.25, "share_of_its_oxygens_on_Si": 0.15, "share_of_its_oxygens_on_Hf": 0.5}}, "Si_O_Si_bridges": 47, "oxygens_on_one_Si": 3, "O_O_bonds": 0}, "structure_from_the_learned_potentials": {"cell_angstrom": [10.5, 10.5, 30.0], "elements": "O O O O O O Si O O O O Si O Si O O O O O O Si Si O O O Si O O Si Si O O Si O O O Si Si O O O Si O Si O Si O O O O O Si Si Si O O Si Si O Si O Si O Si O O O Si O O O Si O Hf Hf O O Hf O Hf Hf O O Hf O O Hf O O O O O Hf Hf Hf O O O O O O Hf O Hf O O O Hf O Hf O Hf Hf Hf O O Hf O O O O O O Hf O O O O O O O O Hf O O O Hf Hf O O Hf Hf O O O O O O O O O Yb Yb O O O O O Mo O Mo Mo O O O O Yb O Mo Yb", "tags": "01110010100100101010101110010100001011001011010001100111001001001101110112221122112222222111111122212222122211122111112121111222112112212122211111111111111111111111111111", "positions_angstrom": [[5.513, 0.102, 5.589], [9.697, 0.655, 9.914], [0.096, 6.65, 12.39], [6.248, 7.009, 10.327], [1.048, 9.253, 6.352], [4.401, 6.578, 8.477], [4.309, 3.619, 9.686], [0.268, 1.223, 5.548], [5.689, 0.983, 12.552], [9.171, 1.807, 7.534], [7.974, 6.078, 5.419], [4.461, 2.012, 12.266], [6.774, 4.021, 6.398], [9.333, 6.546, 8.161], [8.166, 0.287, 12.069], [2.059, 8.61, 8.666], [9.663, 8.821, 11.176], [5.366, 3.629, 8.479], [9.457, 6.622, 9.797], [2.837, 3.448, 9.039], [5.156, 7.675, 9.38], [8.251, 4.642, 6.198], [4.134, 4.968, 10.604], [8.04, 6.878, 12.09], [4.431, 3.416, 13.052], [6.03, 10.327, 8.603], [4.247, 4.987, 6.435], [6.406, 0.113, 10.14], [10.263, 1.562, 8.686], [2.54, 8.419, 10.198], [8.074, 7.434, 7.606], [4.642, 2.486, 6.18], [9.298, 1.867, 5.914], [9.106, 3.44, 5.476], [0.265, 0.554, 12.379], [2.879, 0.58, 6.088], [6.604, 10.409, 11.748], [2.76, 5.51, 11.3], [4.71, 0.629, 8.062], [7.489, 8.835, 5.493], [3.097, 1.136, 12.609], [4.408, 0.924, 6.472], [2.228, 6.904, 10.688], [1.838, 0.599, 11.739], [7.22, 0.104, 7.549], [4.751, 5.017, 13.473], [5.75, 8.758, 8.366], [9.016, 5.047, 7.587], [2.831, 7.26, 6.532], [1.737, 1.711, 10.598], [1.985, 9.608, 11.146], [1.318, 0.357, 6.468], [1.547, 7.996, 7.258], [1.554, 3.188, 9.985], [3.012, 5.518, 12.917], [1.577, 4.371, 11.11], [7.268, 7.373, 6.173], [4.265, 6.544, 6.855], [6.297, 8.883, 12.2], [5.257, 3.793, 6.867], [1.049, 0.831, 8.005], [6.486, 7.271, 11.92], [5.643, 7.14, 6.213], [7.098, 10.354, 5.937], [4.596, 2.386, 10.687], [4.141, 8.537, 10.306], [0.276, 7.023, 7.541], [9.562, 10.407, 11.344], [5.4, 6.38, 12.734], [0.167, 3.063, 9.195], [8.124, 0.929, 5.276], [9.486, 7.18, 11.368], [2.272, 9.974, 21.069], [0.559, 1.921, 24.294], [0.56, 7.176, 24.292], [5.812, 3.074, 24.715], [1.837, 5.201, 18.319], [7.531, 5.851, 20.667], [9.314, 8.326, 24.717], [9.311, 9.761, 23.188], [9.578, 8.643, 19.259], [9.358, 9.833, 21.07], [2.305, 8.324, 24.718], [7.559, 7.178, 24.297], [7.559, 0.672, 22.707], [4.059, 0.672, 22.705], [2.31, 4.51, 23.195], [5.81, 8.326, 24.724], [9.31, 5.884, 24.666], [7.375, 1.792, 19.068], [3.616, 3.359, 17.403], [9.647, 5.282, 18.264], [0.673, 0.692, 20.562], [1.976, 7.111, 17.402], [7.61, 0.344, 20.47], [9.231, 6.988, 20.416], [7.563, 3.398, 22.901], [4.06, 5.923, 22.71], [0.563, 5.915, 22.712], [0.41, 3.343, 19.239], [0.561, 3.389, 22.903], [4.059, 7.174, 24.296], [5.807, 0.634, 24.662], [2.309, 9.759, 23.187], [6.54, 4.449, 13.633], [0.56, 8.639, 22.894], [2.312, 5.882, 24.667], [5.811, 4.515, 23.191], [2.352, 4.968, 20.87], [2.974, 3.579, 19.326], [9.305, 1.821, 20.566], [5.809, 9.762, 23.193], [9.314, 4.512, 23.194], [5.419, 8.326, 18.474], [3.892, 0.837, 16.323], [9.133, 8.046, 17.308], [3.98, 0.485, 20.472], [5.812, 4.894, 21.21], [2.308, 3.071, 24.723], [9.052, 2.992, 17.484], [4.06, 3.397, 22.906], [3.816, 7.874, 19.659], [2.276, 1.843, 20.21], [4.297, 6.247, 20.643], [4.612, 2.292, 19.698], [9.309, 0.631, 24.661], [4.061, 8.646, 22.908], [0.559, 0.665, 22.709], [4.456, 5.218, 15.037], [1.079, 1.597, 16.742], [7.559, 5.924, 22.713], [5.796, 10.224, 21.12], [4.715, 5.135, 16.989], [9.31, 3.074, 24.72], [5.808, 5.884, 24.665], [6.431, 6.452, 17.441], [7.56, 1.928, 24.29], [0.397, 5.62, 19.975], [7.559, 8.646, 22.906], [2.308, 0.629, 24.659], [4.059, 1.924, 24.291], [7.813, 5.093, 17.269], [6.172, 7.196, 20.071], [0.21, 10.252, 18.938], [6.303, 3.8, 16.892], [0.835, 7.427, 19.087], [1.65, 0.12, 14.632], [9.329, 4.331, 12.759], [9.298, 4.503, 20.925], [4.743, 10.286, 18.711], [9.016, 0.009, 15.75], [0.548, 4.048, 16.924], [5.416, 1.884, 17.798], [7.61, 9.328, 19.17], [8.299, 2.329, 14.405], [8.039, 8.082, 14.718], [3.953, 7.105, 17.2], [1.996, 9.167, 16.992], [8.114, 9.007, 16.13], [1.192, 6.051, 15.875], [2.231, 0.297, 16.274], [8.989, 3.147, 19.293], [4.395, 5.066, 19.084], [0.475, 3.448, 14.811], [6.432, 9.253, 16.726], [7.502, 4.369, 19.222], [10.299, 1.427, 14.677], [8.748, 5.075, 15.456], [8.206, 4.042, 14.028], [0.896, 5.35, 13.819]]}, "structure_after_r2SCAN": {"cell_angstrom": [10.5, 10.5, 30.0], "elements": "O O O O O O Si O O O O Si O Si O O O O O O Si Si O O O Si O O Si Si O O Si O O O Si Si O O O Si O Si O Si O O O O O Si Si Si O O Si Si O Si O Si O Si O O O Si O O O Si O Hf Hf O O Hf O Hf Hf O O Hf O O Hf O O O O O Hf Hf Hf O O O O O O Hf O Hf O O O Hf O Hf O Hf Hf Hf O O Hf O O O O O O Hf O O O O O O O O Hf O O O Hf Hf O O Hf Hf O O O O O O O O O Yb Yb O O O O O Mo O Mo Mo O O O O Yb O Mo Yb", "tags": "01110010100100101010101110010100001011001011010001100111001001001101110112221122112222222111111122212222122211122111112121111222112112212122211111111111111111111111111111", "positions_angstrom": [[5.513, 0.102, 5.589], [9.703, 0.635, 9.896], [0.151, 6.614, 12.343], [6.277, 6.999, 10.306], [1.048, 9.253, 6.352], [4.401, 6.578, 8.477], [4.318, 3.583, 9.684], [0.268, 1.223, 5.548], [5.719, 0.944, 12.55], [9.171, 1.807, 7.534], [7.974, 6.078, 5.419], [4.484, 1.952, 12.235], [6.774, 4.021, 6.398], [9.333, 6.546, 8.161], [8.187, 0.244, 12.04], [2.059, 8.61, 8.666], [9.697, 8.791, 11.146], [5.366, 3.629, 8.479], [9.477, 6.595, 9.783], [2.837, 3.448, 9.039], [5.174, 7.666, 9.378], [8.251, 4.642, 6.198], [4.184, 4.934, 10.603], [8.085, 6.836, 12.052], [4.399, 3.351, 13.01], [6.03, 10.327, 8.603], [4.247, 4.987, 6.435], [6.412, 0.098, 10.136], [10.263, 1.562, 8.686], [2.559, 8.393, 10.187], [8.074, 7.434, 7.606], [4.642, 2.486, 6.18], [9.298, 1.867, 5.914], [9.106, 3.44, 5.476], [0.276, 0.525, 12.352], [2.879, 0.58, 6.088], [6.627, 10.373, 11.739], [2.811, 5.492, 11.288], [4.71, 0.629, 8.062], [7.489, 8.835, 5.493], [3.132, 1.066, 12.57], [4.408, 0.924, 6.472], [2.267, 6.864, 10.643], [1.853, 0.556, 11.726], [7.22, 0.104, 7.549], [4.843, 4.935, 13.392], [5.75, 8.758, 8.366], [9.016, 5.047, 7.587], [2.831, 7.26, 6.532], [1.749, 1.688, 10.601], [1.98, 9.566, 11.136], [1.318, 0.357, 6.468], [1.547, 7.996, 7.258], [1.565, 3.168, 10.0], [3.088, 5.502, 12.897], [1.626, 4.342, 11.137], [7.268, 7.373, 6.173], [4.265, 6.544, 6.855], [6.332, 8.846, 12.188], [5.257, 3.793, 6.867], [1.049, 0.831, 8.005], [6.536, 7.24, 11.901], [5.643, 7.14, 6.213], [7.098, 10.354, 5.937], [4.615, 2.332, 10.656], [4.157, 8.52, 10.313], [0.276, 7.023, 7.541], [9.58, 10.375, 11.32], [5.475, 6.336, 12.719], [0.173, 3.054, 9.214], [8.124, 0.929, 5.276], [9.526, 7.153, 11.347], [2.564, 9.782, 20.899], [0.846, 1.745, 24.103], [0.847, 7.0, 24.101], [6.099, 2.898, 24.525], [2.12, 5.024, 18.141], [7.776, 5.692, 20.477], [9.6, 8.149, 24.526], [9.598, 9.585, 22.997], [9.83, 8.464, 19.071], [9.649, 9.65, 20.89], [2.592, 8.147, 24.527], [7.846, 7.001, 24.106], [7.846, 0.496, 22.517], [4.346, 0.495, 22.515], [2.597, 4.334, 23.004], [6.097, 8.149, 24.534], [9.597, 5.707, 24.475], [7.645, 1.656, 18.934], [3.866, 3.143, 17.254], [9.898, 5.13, 18.039], [0.954, 0.458, 20.386], [2.219, 6.919, 17.242], [7.897, 0.181, 20.3], [9.469, 6.804, 20.203], [7.85, 3.222, 22.71], [4.347, 5.747, 22.519], [0.85, 5.738, 22.522], [0.681, 3.227, 19.07], [0.848, 3.212, 22.712], [4.346, 6.998, 24.106], [6.094, 0.458, 24.471], [2.596, 9.582, 22.996], [6.61, 4.286, 13.373], [0.847, 8.462, 22.703], [2.599, 5.705, 24.476], [6.098, 4.338, 23.0], [2.629, 4.767, 20.701], [3.198, 3.381, 19.169], [9.624, 1.637, 20.367], [6.096, 9.586, 23.002], [9.6, 4.336, 23.004], [5.565, 8.102, 18.286], [4.035, 0.639, 16.119], [9.345, 7.878, 17.128], [4.25, 0.312, 20.307], [6.092, 4.719, 21.028], [2.595, 2.894, 24.533], [9.325, 2.819, 17.303], [4.347, 3.22, 22.715], [3.998, 7.639, 19.481], [2.517, 1.62, 19.978], [4.551, 6.037, 20.469], [4.851, 2.102, 19.52], [9.596, 0.455, 24.47], [4.348, 8.469, 22.717], [0.846, 0.488, 22.518], [4.637, 5.084, 14.967], [1.261, 1.456, 16.589], [7.846, 5.748, 22.522], [6.082, 10.064, 20.929], [4.973, 4.937, 16.882], [9.597, 2.897, 24.53], [6.095, 5.707, 24.474], [6.681, 6.227, 17.292], [7.847, 1.752, 24.099], [0.629, 5.434, 19.754], [7.846, 8.469, 22.715], [2.595, 0.453, 24.468], [4.346, 1.748, 24.1], [8.062, 4.886, 17.078], [6.394, 7.015, 19.868], [0.507, 10.034, 18.751], [6.544, 3.596, 16.727], [1.059, 7.228, 18.877], [1.715, -0.052, 14.491], [9.42, 4.191, 12.521], [9.55, 4.327, 20.733], [4.942, 10.086, 18.545], [9.124, -0.129, 15.632], [0.827, 3.868, 16.786], [5.579, 1.684, 17.604], [7.924, 9.221, 18.982], [8.431, 2.2, 14.212], [8.18, 7.947, 14.565], [4.21, 6.914, 17.054], [2.214, 8.946, 16.792], [8.27, 8.835, 16.004], [1.391, 5.875, 15.744], [2.369, 0.107, 16.113], [9.23, 2.962, 19.122], [4.638, 4.849, 18.927], [0.594, 3.31, 14.68], [6.586, 9.045, 16.608], [7.765, 4.201, 19.042], [10.393, 1.303, 14.615], [8.846, 4.961, 15.192], [8.292, 3.906, 13.792], [0.937, 5.224, 13.719]]}, "run_times": ["melt and quench of 2 cells with the learned potential PET-MAD, 64 runs (170 atoms): 2,215 to 4,688 s each on 4 vCPUs (AMD EPYC, Intel Xeon).", "r²SCAN relaxation in VASP, 128 runs (170 atoms): 1,305 to 7,396 s each on 16 vCPUs (AMD EPYC, Intel Xeon).", "HSE06 single point in VASP, 4 runs (170 atoms): 1,923 to 3,424 s each on 16 vCPUs (AMD EPYC, Intel Xeon)."]}